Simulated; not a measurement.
{"formula": "ZnSeO4", "space_group": "Cmcm", "property": "spin–orbit splittings at the band edges", "method": {"name": "r²SCAN with spin–orbit coupling", "program": "dft", "known_error": "In our tests on 11 semiconductors with no atom heavier than tellurium, r²SCAN's split-off energies were typically 5% under the measured ones (in Carrier and Wei, arXiv:cond-mat/0403409), while its gaps are usually too narrow, and its spin splittings have had only one test against measurement (Sakano et al., arXiv:1205.3005)."}, "notes": ["The bands, and so the gap, were made self-consistent with spin–orbit coupling, with no atom moved.", "The crystal has an inversion, which with time reversal keeps every level twofold, so no band's spins are split.", "Coordinates of k are in the reciprocal axes of the conventional cell.", "The remaining notes are on the crystal's structure and ground state.", "The gap in r²SCAN is typically 20 to 30% too narrow, by our tests."], "values": {"r²SCAN_gap_without_the_coupling_eV": 2.89, "r²SCAN_gap_with_the_coupling_eV": 2.88, "valence_top_at": "zone-boundary point k = (0, 1, 0)", "conduction_bottom_at": "Γ", "valence_spin_splitting_meV": 0, "valence_spin_splitting_coefficient_α_eV_Å": 0, "conduction_spin_splitting_meV": 0, "conduction_spin_splitting_coefficient_α_eV_Å": 0}, "structure": {"cell": {"a": 5.482, "b": 8.143, "c": 6.526}, "sites": [["Zn", "4a", 0, 0, 0], ["Se", "4c", 0, 0.3509, 0.25], ["O", "8f", 0, 0.2437, 0.0391], ["O", "8g", 0.2456, 0.4723, 0.25]], "relaxed_in": "r²SCAN", "starting_structure": "a calculated one from the Open Quantum Materials Database"}, "ground_state": {"method": "r²SCAN", "program": "dft", "energy_above_hull_meV_per_atom": 0, "magnetic_order": "none"}, "notes_on_the_results": {"notes": ["Without the coupling, neither edge is a threefold level that lies clear of the other bands, so no split-off energy is given."]}, "run_times": {"this_property": ["r²SCAN+SOC single point with band energies (12 atoms, 60 k-points, with a search for the band edges over many further k-points): 13 s on 16 vCPUs (AMD EPYC)."]}}